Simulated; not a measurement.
{"material": "amorphous SiO₂/largely crystalline HfO₂ with an oxide layer of Nd, at 3.6×10¹⁴ cations/cm²", "family": "thinner and thicker dipole layers between amorphous silica and largely crystalline hafnia", "design": {"dopant": "Nd", "codopant": null, "share": 50, "cations": 4}, "added_cations_1e14_per_cm2": {"Nd": 3.63}, "method": "Learned potentials made this structure. NEP89 quenched the two films, and PET-MAD relaxed them, and then, with every mass set to 25 u, melted the middle of the stack at 5000 K, held it at 3200 K for 4.5 ps, cooled it to 1400 K in 9 ps and then to 100 K, and relaxed it. r²SCAN in our DFT code at 500 eV (PAW, Γ point, dipole correction) then relaxed it for up to 12 steps, towards 0.12 eV/Å. Atoms tagged 0 stayed where the potentials put them, and those tagged 2 moved as one body. The undoped stacks' and crystalline oxides' values were calculated beforehand in our DFT code, with the same PAW files. A threshold shift is the vacuum step of a blank, which is the same stack with a layer of HfO₂, less this stack's. The learned potential is poor for open 4f shells, so it melted La in place of Nd, and only the DFT relaxation tells the two apart. There Nd is trivalent, with its 4f electrons held in the core, so their levels are left out of the gap. The blank's layer has as many cations as this one. What HSE06 adds to the blank is taken from a blank with eight. No cell was tested for whether bonds still join the silica to the hafnia.", "check_against_measurements": "At this dose the method failed its check. With La, Al and Y, mean shifts from the blank were 0.165 V off, where predicting no shift gives 0.166, though the three came out in the measured order. From the stack with no layer, which wasn't the check's zero, they were 0.05 V off. The measured values were interpolated or scaled from other doses, and the other elements and quantities are unchecked at this one. No measured shift was compared for Nd.", "limits": "There is no silicon channel, gate metal or fixed charge, and the layer was put at the interface by hand. The potentials have no explicit long-range electrostatics. PET-MAD's energies favour large dipoles more than r²SCAN's do, so it probably exaggerates differences between layers. The slab's free faces can set its gap. The melt's height is fixed by an assumed volume for each oxide, which the added thickness mostly repeats.", "note": "This is one small glass. Its step scatters from glass to glass by 0.6 to 1.2 V, depending on the layer, so only the mean of many is a prediction. A state's shares are as our DFT code divides it among the atoms, and another division would give other shares.", "caution": "Some of these results are doubtful; see the notes after them.", "zero_of_the_shifts": "The blank only adds HfO₂ to HfO₂, which should shift nothing, yet its vacuum step lies 0.21 ± 0.05 V from that of the stack with no layer, for an unknown cause. So the zero of these shifts is unsure by about that much, and those from the blank were mostly more negative than the measured ones.", "threshold_shift_of_all_cells_V": {"mean": -0.3, "standard_error": 0.073, "cells": 127, "mean_from_the_stack_with_no_layer": -0.086}, "r2SCAN": {"vacuum_step_hafnia_less_silica_eV": -1.657, "slab_gap_eV": 4.042, "highest_filled_state_shares": {"O": 0.91, "Si": 0.0, "Hf": 0.01, "Nd": 0.08}, "lowest_empty_state_shares": {"O": 0.39, "Si": 0.0, "Hf": 0.61, "Nd": 0.0}, "threshold_shift_V": -0.222, "largest_force_left_eV_per_angstrom": 0.08, "dopants": {"Nd": {"effective_coordination_number": 4.28, "oxygen_bond_angstrom": 2.326, "share_of_its_oxygens_on_Si": 0.31, "share_of_its_oxygens_on_Hf": 0.69}}, "Si_O_Si_bridges": 43, "oxygens_on_one_Si": 10, "O_O_bonds": 0}, "structure_from_the_learned_potentials": {"cell_angstrom": [10.5, 10.5, 28.0], "elements": "O Si Si O O Si Si O O Si O O O O O O Si Si O O O O O Si O O O O O Si O O Si Si Si O O O O O Si O Si O O Si O Si O O O O O O Si Si Si O Si O Si O O O O O Si Si Si O O O O O Hf O O O O O Hf O Hf O Hf O O O O Hf O O O O O Hf O Hf Hf O Hf O O Hf Hf O O O O Hf O O Hf O O Hf Hf O Hf Hf O Hf Hf O O O Hf O O O O Hf O Hf O O Hf Hf O O O O O O O O Nd O O O O Nd Nd Nd", "tags": "1000100101101101111100110000111110100111001011001001100111001011001001112222122121212212112222211222212112121122122112121111112121122112221111111111111111", "positions_angstrom": [[9.743, 8.883, 15.406], [0.858, 0.258, 6.547], [0.683, 7.931, 6.199], [0.767, 7.976, 7.829], [6.322, 2.012, 12.792], [5.648, 7.048, 6.454], [1.409, 3.101, 6.612], [4.588, 8.587, 11.344], [6.904, 7.275, 5.401], [2.894, 1.047, 11.694], [10.087, 1.063, 11.481], [8.52, 2.298, 8.074], [7.867, 0.02, 14.443], [10.235, 4.472, 15.282], [2.857, 6.079, 7.919], [2.778, 2.06, 12.944], [8.756, 9.16, 14.139], [9.699, 3.082, 14.598], [9.777, 6.702, 11.45], [2.42, 8.834, 9.599], [10.346, 3.455, 6.354], [1.143, 9.414, 5.665], [0.728, 3.329, 10.702], [0.18, 10.088, 11.693], [4.306, 6.373, 5.798], [8.108, 4.556, 6.853], [7.948, 8.412, 7.486], [8.141, 2.042, 5.601], [6.701, 10.071, 11.841], [7.684, 2.65, 9.473], [7.624, 5.331, 11.985], [1.218, 5.974, 9.956], [6.164, 8.83, 10.945], [8.178, 8.204, 5.865], [6.049, 1.032, 11.542], [1.36, 10.481, 8.07], [1.685, 6.778, 5.671], [2.499, 1.552, 10.215], [6.224, 9.411, 9.433], [1.89, 7.708, 11.808], [8.206, 0.493, 6.155], [6.148, 6.028, 7.602], [9.997, 2.66, 11.497], [6.993, 0.261, 7.25], [7.824, 7.855, 13.993], [3.153, 8.032, 10.795], [1.627, 2.932, 8.199], [8.802, 3.104, 6.678], [10.449, 9.38, 10.208], [5.395, 8.51, 7.183], [6.852, 3.969, 9.104], [8.704, 3.047, 10.647], [3.732, 6.559, 10.327], [9.749, 0.4, 6.669], [2.838, 5.842, 6.325], [1.957, 2.97, 9.743], [8.24, 6.358, 10.915], [7.227, 7.646, 11.016], [6.639, 9.308, 7.918], [1.596, 1.596, 5.979], [0.883, 6.4, 11.521], [2.412, 4.269, 6.039], [4.457, 0.724, 11.486], [6.641, 1.593, 10.125], [9.667, 7.594, 5.676], [8.064, 9.692, 5.16], [2.722, 5.666, 9.456], [0.899, 9.18, 8.92], [7.376, 5.182, 8.17], [8.284, 5.992, 9.29], [9.996, 3.182, 13.007], [3.09, 4.134, 9.915], [4.659, 6.609, 21.029], [4.328, 8.358, 22.839], [3.18, 10.109, 22.414], [7.137, 4.859, 22.793], [0.861, 1.332, 19.145], [9.582, 8.362, 22.837], [7.18, 10.112, 20.834], [1.041, 10.122, 17.051], [0.516, 1.359, 21.307], [9.839, 9.393, 12.871], [5.773, 4.858, 21.315], [8.774, 2.389, 17.853], [3.183, 3.108, 22.411], [1.885, 4.864, 22.79], [1.148, 2.917, 17.151], [7.186, 6.603, 20.832], [6.226, 10.287, 17.071], [1.27, 4.838, 16.501], [4.656, 3.109, 21.02], [4.654, 10.112, 21.029], [9.907, 6.612, 21.024], [1.884, 1.359, 22.78], [9.581, 4.864, 22.84], [10.094, 8.539, 17.293], [6.077, 6.249, 16.811], [8.436, 6.609, 22.417], [5.771, 1.361, 21.318], [9.579, 1.355, 22.835], [8.434, 3.11, 22.422], [8.287, 7.98, 17.978], [1.931, 3.113, 20.827], [2.277, 2.889, 18.828], [4.921, 1.447, 17.494], [7.186, 3.11, 20.835], [3.778, 3.234, 17.562], [9.907, 3.113, 21.031], [3.314, 6.048, 17.248], [2.308, 10.124, 18.697], [9.9, 10.109, 21.019], [7.14, 8.359, 22.785], [10.265, 1.351, 17.282], [1.931, 10.106, 20.826], [1.935, 6.608, 20.827], [6.754, 1.614, 14.67], [7.044, 6.472, 18.621], [4.325, 1.364, 22.839], [7.317, 3.367, 18.675], [3.183, 6.608, 22.415], [10.284, 1.719, 15.252], [7.293, 9.9, 18.669], [4.714, 4.708, 16.453], [8.067, 3.158, 14.756], [1.47, 4.834, 18.89], [0.726, 6.77, 17.121], [0.522, 4.863, 21.312], [3.331, 8.395, 18.625], [1.887, 8.361, 22.784], [3.534, 0.008, 17.054], [0.765, 8.424, 19.154], [8.434, 10.108, 22.416], [7.137, 1.363, 22.794], [2.09, 6.82, 18.702], [6.062, 8.335, 19.192], [4.327, 4.855, 22.834], [0.52, 8.363, 21.309], [5.769, 8.36, 21.315], [8.385, 5.045, 18.545], [6.281, 1.362, 19.126], [5.844, 4.853, 19.219], [3.498, 1.265, 19.143], [5.273, 4.831, 14.519], [3.49, 8.923, 14.851], [2.773, 4.444, 15.306], [1.804, 10.342, 12.077], [2.547, 0.283, 14.932], [1.436, 5.344, 12.589], [9.155, 10.287, 18.033], [6.203, 3.161, 16.96], [4.891, 1.471, 15.348], [7.475, 5.629, 14.175], [3.355, 4.324, 13.121], [4.687, 8.385, 16.59]]}, "structure_after_r2SCAN": {"cell_angstrom": [10.5, 10.5, 28.0], "elements": "O Si Si O O Si Si O O Si O O O O O O Si Si O O O O O Si O O O O O Si O O Si Si Si O O O O O Si O Si O O Si O Si O O O O O O Si Si Si O Si O Si O O O O O Si Si Si O O O O O Hf O O O O O Hf O Hf O Hf O O O O Hf O O O O O Hf O Hf Hf O Hf O O Hf Hf O O O O Hf O O Hf O O Hf Hf O Hf Hf O Hf Hf O O O Hf O O O O Hf O Hf O O Hf Hf O O O O O O O O Nd O O O O Nd Nd Nd", "tags": "1000100101101101111100110000111110100111001011001001100111001011001001112222122121212212112222211222212112121122122112121111112121122112221111111111111111", "positions_angstrom": [[9.838, 9.055, 15.291], [0.858, 0.258, 6.547], [0.683, 7.931, 6.199], [0.767, 7.976, 7.829], [6.37, 2.034, 12.739], [5.648, 7.048, 6.454], [1.409, 3.101, 6.612], [4.587, 8.596, 11.349], [6.904, 7.275, 5.401], [2.913, 1.102, 11.684], [10.171, 1.131, 11.488], [8.52, 2.298, 8.074], [7.948, 0.141, 14.324], [10.258, 4.646, 15.141], [2.857, 6.079, 7.919], [2.835, 2.156, 12.904], [8.798, 9.258, 14.056], [9.742, 3.232, 14.473], [9.791, 6.715, 11.434], [2.429, 8.841, 9.589], [10.346, 3.455, 6.354], [1.143, 9.414, 5.665], [0.682, 3.404, 10.602], [0.23, 10.145, 11.673], [4.306, 6.373, 5.798], [8.108, 4.556, 6.853], [7.948, 8.412, 7.486], [8.141, 2.042, 5.601], [6.699, 10.072, 11.829], [7.662, 2.637, 9.455], [7.665, 5.327, 11.95], [1.222, 6.018, 9.937], [6.164, 8.824, 10.944], [8.178, 8.204, 5.865], [6.063, 1.033, 11.518], [1.36, 10.481, 8.07], [1.685, 6.778, 5.671], [2.48, 1.586, 10.218], [6.22, 9.397, 9.43], [1.874, 7.747, 11.799], [8.206, 0.493, 6.155], [6.148, 6.028, 7.602], [9.997, 2.715, 11.435], [6.993, 0.261, 7.25], [7.869, 7.955, 13.978], [3.149, 8.052, 10.8], [1.627, 2.932, 8.199], [8.802, 3.104, 6.678], [10.469, 9.431, 10.203], [5.395, 8.51, 7.183], [6.852, 3.969, 9.104], [8.66, 3.017, 10.642], [3.728, 6.568, 10.349], [9.749, 0.4, 6.669], [2.838, 5.842, 6.325], [1.952, 3.002, 9.734], [8.258, 6.369, 10.891], [7.227, 7.642, 11.009], [6.639, 9.308, 7.918], [1.596, 1.596, 5.979], [0.895, 6.421, 11.508], [2.412, 4.269, 6.039], [4.464, 0.746, 11.478], [6.615, 1.57, 10.078], [9.667, 7.594, 5.676], [8.064, 9.692, 5.16], [2.722, 5.686, 9.459], [0.899, 9.18, 8.92], [7.376, 5.182, 8.17], [8.295, 5.998, 9.271], [10.017, 3.339, 12.897], [3.093, 4.154, 9.93], [4.938, 6.823, 20.83], [4.608, 8.572, 22.641], [3.46, 10.323, 22.215], [7.417, 5.073, 22.595], [1.069, 1.539, 18.951], [9.861, 8.576, 22.638], [7.46, 10.326, 20.635], [1.268, 10.332, 16.818], [0.796, 1.573, 21.109], [9.846, 9.419, 12.78], [6.052, 5.072, 21.116], [8.937, 2.544, 17.642], [3.462, 3.322, 22.213], [2.165, 5.078, 22.591], [1.302, 3.139, 16.954], [7.466, 6.817, 20.633], [6.466, 10.563, 16.842], [1.323, 5.046, 16.285], [4.936, 3.323, 20.822], [4.934, 10.326, 20.83], [10.187, 6.826, 20.825], [2.163, 1.573, 22.581], [9.86, 5.078, 22.642], [10.303, 8.74, 17.131], [6.288, 6.445, 16.602], [8.716, 6.823, 22.218], [6.051, 1.575, 21.12], [9.858, 1.569, 22.637], [8.714, 3.324, 22.223], [8.507, 8.194, 17.807], [2.21, 3.327, 20.629], [2.438, 3.117, 18.624], [5.072, 1.663, 17.364], [7.466, 3.324, 20.637], [3.948, 3.469, 17.403], [10.186, 3.327, 20.833], [3.578, 6.306, 17.106], [2.517, 10.315, 18.508], [10.18, 10.323, 20.82], [7.419, 8.573, 22.587], [10.465, 1.538, 17.104], [2.21, 10.32, 20.628], [2.215, 6.823, 20.628], [6.832, 1.718, 14.621], [7.278, 6.677, 18.406], [4.605, 1.578, 22.641], [7.52, 3.567, 18.462], [3.462, 6.822, 22.216], [10.389, 1.895, 15.1], [7.515, 10.13, 18.458], [4.857, 4.926, 16.28], [8.119, 3.288, 14.65], [1.617, 5.05, 18.73], [0.93, 6.982, 16.921], [0.801, 5.077, 21.114], [3.547, 8.594, 18.474], [2.167, 8.575, 22.585], [3.78, 0.146, 16.926], [1.006, 8.643, 18.962], [8.714, 10.322, 22.217], [7.416, 1.577, 22.596], [2.308, 7.015, 18.499], [6.293, 8.562, 18.974], [4.607, 5.069, 22.636], [0.8, 8.577, 21.11], [6.048, 8.574, 21.117], [8.594, 5.236, 18.267], [6.48, 1.567, 18.952], [6.085, 5.071, 19.027], [3.675, 1.495, 18.957], [5.374, 4.978, 14.346], [3.809, 9.026, 14.717], [2.883, 4.7, 15.173], [1.848, 10.391, 12.101], [2.833, 0.393, 14.831], [1.499, 5.358, 12.535], [9.401, 10.478, 17.902], [6.36, 3.332, 16.778], [4.919, 1.682, 15.217], [7.546, 5.732, 14.108], [3.444, 4.401, 13.016], [4.927, 8.561, 16.513]]}, "notes_on_the_results": {"known_limit": "Where our DFT code holds a lanthanide's 4f shell in the core, it uses pslibrary's PAW files with an added f projector. That projector was set by agreement with VASP, so a repeat in VASP isn't wholly independent. "}, "run_times": ["melt and quench of 2 cells with the learned potential PET-MAD, 64 runs (154 atoms): 2,499 to 5,071 s each on 4 vCPUs (AMD EPYC, Intel Xeon).", "r²SCAN relaxation in our DFT code, 127 runs (154 atoms): 107 to 627 s each on 16 vCPUs (AMD EPYC, Intel Xeon).", "HSE06 single point in our DFT code, 4 runs (154 atoms): 523 to 857 s each on 16 vCPUs (AMD EPYC, Intel Xeon)."]}